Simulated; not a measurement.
{"formula": "Cu2CoMn3(PO4)6", "space_group": "P1", "property": "electric field gradients and quadrupole couplings", "method": {"name": "r²SCAN+U (U = 3 eV on Cu, 2.3 eV on Co and 1.7 eV on Mn)", "program": "dft", "known_error": "In our tests on 74 crystals, none a known magnet or with a U, 83 quadrupole couplings lay typically 10% from the measured ones, but small ones can be far off, and in four salts with nearly degenerate d orbitals Fe's Mössbauer splittings were mostly 1.6 to 3 times too large."}, "notes": ["The gradients are for atoms at rest. Vzz is the tensor's principal value of largest size. A coupling is the size of eQVzz/h, for the isotope's tabulated quadrupole moment Q (Stone, IAEA, INDC(NDS)-0833, 2021). A site's number counts its element's sites in the structure's order.", "The gradients are those of the magnetic state, whose order, uneven filling of the orbitals or slight distortion can give a site a gradient or an asymmetry that the structure's symmetry forbids. Where it makes a site's atoms differ, the largest is given. An NQR line leaves out the hyperfine field of that order, which would split it.", "The remaining notes are on the crystal's structure and ground state.", "In our tests on ten oxides and oxychlorides of divalent Cu, the gap in r²SCAN with a U missed measured ones by 0.4 eV on average, and was from 1.0 too narrow to 0.4 too wide.", "r²SCAN+U can choose the wrong magnetic order, or give one to a crystal that really has none.", "Where Cu is beyond divalent, the gap and the moments can be false: r²SCAN with a U gave both to LaCuO₃, whose films are paramagnetic metals (Wang et al., arXiv:2504.07369, 2025).", "With a U, an order of the d orbitals can distort a crystal far more than it really does."], "caution": "Some of these results are doubtful; see the notes after them.", "structure": {"cell": {"a": 8.164, "b": 8.291, "c": 8.434, "alpha": 117.81, "beta": 92, "gamma": 118.4}, "sites": [["Cu", "1a", 0, 0, 0], ["Cu", "1a", 0.4989, 0.0048, 0.5037], ["Co", "1a", 0.3565, 0.2879, 0.6469], ["Mn", "1a", 0.139, 0.7145, 0.8549], ["Mn", "1a", 0.6363, 0.711, 0.3505], ["Mn", "1a", 0.8599, 0.2856, 0.145], ["P", "1a", 0.0421, 0.7866, 0.2473], ["P", "1a", 0.2526, 0.516, 0.4676], ["P", "1a", 0.4462, 0.207, 0.9604], ["P", "1a", 0.5494, 0.7888, 0.0354], ["P", "1a", 0.7465, 0.4832, 0.5297], ["P", "1a", 0.9543, 0.2159, 0.7551], ["O", "1a", 0.0092, 0.4473, 0.8269], ["O", "1a", 0.0513, 0.8161, 0.0751], ["O", "1a", 0.0871, 0.334, 0.2718], ["O", "1a", 0.1058, 0.174, 0.6854], ["O", "1a", 0.1902, 0.6352, 0.6264], ["O", "1a", 0.2407, 0.0142, 0.9348], ["O", "1a", 0.244, 0.9587, 0.4047], ["O", "1a", 0.3185, 0.39, 0.5032], ["O", "1a", 0.3868, 0.8199, 0.9944], ["O", "1a", 0.412, 0.6962, 0.4466], ["O", "1a", 0.4333, 0.1731, 0.7647], ["O", "1a", 0.4626, 0.4093, 0.1106], ["O", "1a", 0.5243, 0.5808, 0.8825], ["O", "1a", 0.5602, 0.8205, 0.2311], ["O", "1a", 0.5866, 0.3062, 0.552], ["O", "1a", 0.6154, 0.1861, 0.006], ["O", "1a", 0.6845, 0.61, 0.4911], ["O", "1a", 0.7511, 0.0534, 0.602], ["O", "1a", 0.7557, 0.9801, 0.0612], ["O", "1a", 0.8083, 0.3603, 0.3716], ["O", "1a", 0.8843, 0.8207, 0.309], ["O", "1a", 0.9118, 0.6642, 0.726], ["O", "1a", 0.9465, 0.1837, 0.9258], ["O", "1a", 0.9968, 0.5605, 0.1849]], "relaxed_in": "r²SCAN+U (U = 3 eV on Cu, 2.3 eV on Co and 1.7 eV on Mn)", "starting_structure": "a calculated one from the Alexandria database"}, "values": {"sites": {"Cu1": {"Vzz_1e21_V_per_m2": -23.5, "asymmetry": 0.53, "Vzz_axis": "at 86° to its shortest bond (to O)", "isotope": "63Cu", "quadrupole_coupling_size_MHz": 125, "highest_NQR_line_MHz": 65.3}, "Cu2": {"Vzz_1e21_V_per_m2": -22.9, "asymmetry": 0.87, "Vzz_axis": "at 86° to its shortest bond (to O)", "isotope": "63Cu", "quadrupole_coupling_size_MHz": 122, "highest_NQR_line_MHz": 68.2}, "Co": {"Vzz_1e21_V_per_m2": 16.4, "asymmetry": 0.88, "isotope": "59Co", "quadrupole_coupling_size_MHz": 167, "highest_NQR_line_MHz": 32.8}, "Mn1": {"Vzz_1e21_V_per_m2": 2.72, "asymmetry": 0.54, "isotope": "55Mn", "quadrupole_coupling_size_MHz": 21.7, "highest_NQR_line_MHz": 6.19}, "Mn2": {"Vzz_1e21_V_per_m2": -5.89, "asymmetry": 0.82, "isotope": "55Mn", "quadrupole_coupling_size_MHz": 47.0, "highest_NQR_line_MHz": 12.8}, "Mn3": {"Vzz_1e21_V_per_m2": -2.97, "asymmetry": 0.59, "isotope": "55Mn", "quadrupole_coupling_size_MHz": 23.7, "highest_NQR_line_MHz": 6.72}, "P1": {"Vzz_1e21_V_per_m2": -2.31, "asymmetry": 0.3}, "P2": {"Vzz_1e21_V_per_m2": -1.46, "asymmetry": 0.65}, "P3": {"Vzz_1e21_V_per_m2": -3.32, "asymmetry": 0.61}, "P4": {"Vzz_1e21_V_per_m2": -2.53, "asymmetry": 0.75}, "P5": {"Vzz_1e21_V_per_m2": -1.85, "asymmetry": 0.53}, "P6": {"Vzz_1e21_V_per_m2": -2.65, "asymmetry": 0.39}, "O1": {"Vzz_1e21_V_per_m2": 12.6, "asymmetry": 0.19, "isotope": "17O", "quadrupole_coupling_size_MHz": 7.79, "highest_NQR_line_MHz": 2.32}, "O2": {"Vzz_1e21_V_per_m2": -11.8, "asymmetry": 0.72, "isotope": "17O", "quadrupole_coupling_size_MHz": 7.29, "highest_NQR_line_MHz": 2.02}, "O3": {"Vzz_1e21_V_per_m2": 10.7, "asymmetry": 0.92, "isotope": "17O", "quadrupole_coupling_size_MHz": 6.64, "highest_NQR_line_MHz": 1.78}, "O4": {"Vzz_1e21_V_per_m2": 10.1, "asymmetry": 0.16, "isotope": "17O", "quadrupole_coupling_size_MHz": 6.25, "highest_NQR_line_MHz": 1.87}, "O5": {"Vzz_1e21_V_per_m2": 12.6, "asymmetry": 0.21, "isotope": "17O", "quadrupole_coupling_size_MHz": 7.81, "highest_NQR_line_MHz": 2.32}, "O6": {"Vzz_1e21_V_per_m2": -12.1, "asymmetry": 0.59, "isotope": "17O", "quadrupole_coupling_size_MHz": 7.52, "highest_NQR_line_MHz": 2.13}, "O7": {"Vzz_1e21_V_per_m2": 9.94, "asymmetry": 0.84, "isotope": "17O", "quadrupole_coupling_size_MHz": 6.15, "highest_NQR_line_MHz": 1.67}, "O8": {"Vzz_1e21_V_per_m2": 10.2, "asymmetry": 0.04, "isotope": "17O", "quadrupole_coupling_size_MHz": 6.33, "highest_NQR_line_MHz": 1.9}, "O9": {"Vzz_1e21_V_per_m2": 12.1, "asymmetry": 0.19, "isotope": "17O", "quadrupole_coupling_size_MHz": 7.49, "highest_NQR_line_MHz": 2.23}, "O10": {"Vzz_1e21_V_per_m2": 9.57, "asymmetry": 1.0, "isotope": "17O", "quadrupole_coupling_size_MHz": 5.92, "highest_NQR_line_MHz": 1.57}, "O11": {"Vzz_1e21_V_per_m2": 9.14, "asymmetry": 0.68, "isotope": "17O", "quadrupole_coupling_size_MHz": 5.65, "highest_NQR_line_MHz": 1.58}, "O12": {"Vzz_1e21_V_per_m2": 9.15, "asymmetry": 0.27, "isotope": "17O", "quadrupole_coupling_size_MHz": 5.66, "highest_NQR_line_MHz": 1.68}, "O13": {"Vzz_1e21_V_per_m2": 10.0, "asymmetry": 0.11, "isotope": "17O", "quadrupole_coupling_size_MHz": 6.22, "highest_NQR_line_MHz": 1.86}, "O14": {"Vzz_1e21_V_per_m2": 9.98, "asymmetry": 0.82, "isotope": "17O", "quadrupole_coupling_size_MHz": 6.18, "highest_NQR_line_MHz": 1.68}, "O15": {"Vzz_1e21_V_per_m2": 9.53, "asymmetry": 0.91, "isotope": "17O", "quadrupole_coupling_size_MHz": 5.9, "highest_NQR_line_MHz": 1.58}, "O16": {"Vzz_1e21_V_per_m2": 12.4, "asymmetry": 0.17, "isotope": "17O", "quadrupole_coupling_size_MHz": 7.66, "highest_NQR_line_MHz": 2.28}, "O17": {"Vzz_1e21_V_per_m2": 11.4, "asymmetry": 0.17, "isotope": "17O", "quadrupole_coupling_size_MHz": 7.03, "highest_NQR_line_MHz": 2.1}, "O18": {"Vzz_1e21_V_per_m2": 10.5, "asymmetry": 0.59, "isotope": "17O", "quadrupole_coupling_size_MHz": 6.49, "highest_NQR_line_MHz": 1.84}, "O19": {"Vzz_1e21_V_per_m2": -12.2, "asymmetry": 0.64, "isotope": "17O", "quadrupole_coupling_size_MHz": 7.53, "highest_NQR_line_MHz": 2.11}, "O20": {"Vzz_1e21_V_per_m2": 12.6, "asymmetry": 0.25, "isotope": "17O", "quadrupole_coupling_size_MHz": 7.78, "highest_NQR_line_MHz": 2.31}, "O21": {"Vzz_1e21_V_per_m2": 10.7, "asymmetry": 0.23, "isotope": "17O", "quadrupole_coupling_size_MHz": 6.6, "highest_NQR_line_MHz": 1.96}, "O22": {"Vzz_1e21_V_per_m2": 10.9, "asymmetry": 0.92, "isotope": "17O", "quadrupole_coupling_size_MHz": 6.74, "highest_NQR_line_MHz": 1.81}, "O23": {"Vzz_1e21_V_per_m2": -11.7, "asymmetry": 0.71, "isotope": "17O", "quadrupole_coupling_size_MHz": 7.26, "highest_NQR_line_MHz": 2.02}, "O24": {"Vzz_1e21_V_per_m2": 12.9, "asymmetry": 0.17, "isotope": "17O", "quadrupole_coupling_size_MHz": 7.98, "highest_NQR_line_MHz": 2.38}}}, "ground_state": {"method": "r²SCAN+U", "program": "dft", "energy_above_hull_meV_per_atom": 55, "magnetic_order": "ferrimagnetic", "kind_of_order_is_decided_in_this_method": false}, "notes_on_the_results": {"notes": ["By Löwdin's projections, Cu1's d orbitals hold 9.20 electrons, and dxy + dx²−y² − (dxz + dyz)/2 − dz² is −0.71, with z along the axis of Vzz; Cu2's d orbitals hold 9.18 electrons, and dxy + dx²−y² − (dxz + dyz)/2 − dz² is −0.69, with z along the axis of Vzz. These counts move charge from anions to cations, so they compare only between sites with like neighbours, and to about 0.03 electron. A positive imbalance makes Vzz more positive, but uneven p orbitals, which aren't counted, often outweigh it.", "Where the asymmetry is near 1, Vzz's sign and axis say little.", "The remaining notes are on the crystal's structure and ground state.", "The crystal's relaxation began in space group R3 with 36 atoms in the primitive cell, and didn't keep that symmetry.", "The electrons with a U may settle in several states, and this is the lowest that a search found in this cell."]}, "run_times": {"this_property": ["r²SCAN+U single point with electric field gradients (36 atoms, 5×5×5 k-mesh, spin-polarised): 4.9 min on 16 vCPUs (AMD EPYC).", "r²SCAN+U single point (36 atoms, 5×5×5 k-mesh, spin-polarised): 5.9 min on 16 vCPUs (AMD EPYC).", "Together these used 2.9 vCPU-hours."]}}